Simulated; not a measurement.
{"defect": "a dangling bond on Si, backed by three Si", "passivant": "B in place of the Si", "place": "0.8 Å into the Si₀.₇₅Ge₀.₂₅ from interface 2, strained Si₀.₇₅Ge₀.₂₅(001) under SiO₂", "stack": "SiO₂ on strained Si₀.₇₅Ge₀.₂₅(001)", "series": ["one dangling bond's passivants (at H110, a dangling bond on Si, backed by three Si) in a stack of SiO₂ on strained Si₀.₇₅Ge₀.₂₅(001), by the passivant", "B in place of the Si on the dangling bonds in a stack of SiO₂ on strained Si₀.₇₅Ge₀.₂₅(001)", "B in place of the X (X is the site's own atom), at the dangling bond that H110 leaves in a stack of SiO₂ on Si(001) (model 3), and in stacks of the same bonding, by the channel's share of Ge"], "model": "The clean cell has 208 atoms and is 10.9 × 10.9 Å in the plane. It repeats 18 Å of Si₀.₇₅Ge₀.₂₅ and 12 Å of amorphous SiO₂, with no vacuum. In the plane the Si₀.₇₅Ge₀.₂₅ has r²SCAN's lattice constant of Si (a = 5.444 Å). The alloy is ordered, but its atoms that bond to the film's anions are all Si, and so are those that bear H. Its band edges are those of a 16-atom cell of another order, which in r²SCAN lay within 0.06 eV (about 10% of the gap) of the mean of six random 64-atom ones. The film is one small, fully bonded network of about 2.2 g/cm³, which stands in for the glass. The channel's atoms with one, two and three bonds to O number 2, 5 and 2 at interface 1, and 2, 5 and 0 at interface 2. The cell has the bonds of a model of SiO₂ on Si(001). That is one of 48 networks that were annealed by switching bonds under a model of springs, with six H atoms on chosen sorts of site. The learned potential PET-MAD relaxed the lowest, and r²SCAN chose among eight for a low energy, a clean gap, a small field in the channel and a usual density. The cell was aged until 47 anneals and pushes with PET-MAD proposed nothing that r²SCAN put 0.01 eV lower. r²SCAN then relaxed its atoms and its period. A real interface has many local structures, and this is only one. The disorder of so small a cell leaves a built-in field of about 0.5 V/nm in the film, in HSE06, which shifts its levels with depth. The alloy's order has two planes of pure Si and two of half Ge in turn, which a trend with depth will follow. The three planes beside interface 2 have no Ge.", "method": "Plane-wave PAW DFT in our DFT code, with waves that fade out about a cutoff of 510 eV and end at 561, the one k-point (¼, ¼, ¼) and 0.01 eV of Gaussian smearing. The meta-GGA r²SCAN and the screened hybrid HSE06 each relaxed all the atoms, at a fixed lattice. The learned potential PET-MAD, which knows no charge, relaxed 12 starts of the bare defect and 17 with the passivant, and proposed their forms. Rough neutral single points, and then the relaxed states' orbitals, suggested which charges could be stable with the Fermi level between about -1.6 and 2.5 eV on HSE06's scale below. No charge past ±4 was tried, nor past ±2 in a cell that differs from the clean one only by an O atom or an added H. r²SCAN relaxed the likeliest forms, and any that were built by rule, with the charge +1, 0 or −1 when bare and +2, +1, 0, −1 or −2 with the passivant. HSE06 relaxed the lowest of them, and further starts. Each charge's lowest state was then solved again with a free spin and a search for lower electronic states. A charge counts only if it stays at the defect, and its periodic images are removed by this study's own solution of Komsa and Pasquarello's model for layered dielectrics. The single points are only of the charges that HSE06 holds. So small a cell can't show a shallow level. A layer's band edges are calculated apart, in the same functional on a k-mesh, and lined up by the potential at its inner atoms. They are the bulk material's, and lack a thin layer's confinement, though a monolayer's are those of the lone sheet. A crystal's have r²SCAN's shift from spin–orbit coupling, which nothing else has, and a glass's lie in the tails of its bands. No energy has vibrations or temperature.", "known_errors": "Against 10 measured activation energies of H₂'s reaction with dangling bonds and of the H's loss, with zero-point terms, HSE06 was 0.35 eV off on average (16% of their size). That missed our marks, but beat predicting no change between like cases. The others' mean misses were: HISS 0.36 eV (17%), r²SCAN 0.39 eV (18%). At the Si and Ge of a channel, its barriers counted from H₂ in the gas were on average 0.33 eV too low (21%), and its energies to free an H atom 0.48 eV too high (18%). Some of the measured barriers count from H₂ dissolved in the oxide, which could move that first error by 0.1 eV (6%) either way. Those are all in Si, SiGe, SiC or SiO₂, and no other material's, passivant's or step's energy was checked. r²SCAN's anharmonic X–H stretches were on average 2.6% from 12 measured ones, some of them on free surfaces. That failed our check, as it did no better between like cases than predicting no change. Against 10 measured levels of dangling bonds at Si and SiC under SiO₂, HSE06 was 0.58 eV off on average (28% of the gap). That failed our check, as it did no better between like cases than predicting no change. On Si its +1/0 levels were on average 0.31 eV too low (28%), and its 0/−1 levels 0.13 eV too high (12%). On SiC those of a C adatom over a second-layer C, which may not be the measured centre, were 2.01 eV too high (62%). Against 46 measured levels of main-group defects in bulk crystals, placed in the middle of such stacks' channels, HSE06 gave a value for 43, and was 0.13 eV off on average (7% of the gap). That missed our marks, but beat predicting no change between like cases. Against 24 measured levels of transition metals placed likewise, HSE06 was 0.18 eV off on average (13% of the gap). That passed our check. Against 9 measured levels in insulators, which are less surely assigned, HSE06 gave a value for 7, and was 0.54 eV off on average (8% of the insulator's calculated gap), mostly too low. That missed our marks, but beat predicting no change between like cases. Against 36 measured valence offsets at insulators, HSE06 was 0.73 eV off on average (36% of their size), mostly too low. That missed our marks, but beat predicting no change between like cases. HSE06's isotropic hyperfine couplings were a median of 22% from 9 measured ones. That missed our marks, but beat predicting no change between like cases. A 4×4 k-mesh moved r²SCAN's formation energies of seven defects by up to 0.03 eV (about 1%) in a stack on Si that is 12 Å wide, and a Si vacancy's by 0.18 eV (about 5%) in one of 11 Å. The search for forms had one round unless the method says two, and it can miss a lower one, above all in a glass. After one round, a harder search put some charge over 0.1 eV lower in r²SCAN in 18 of 70 random defects, by 0.55 eV on average (19% of those formation energies) and up to 1.3. After two, a third round did so in 8 of 50 others, by 0.47 eV on average (23% of those formation energies) and up to 1.0. A state with fewer than two unpaired electrons had our DFT code's light search for lower electronic states, and its standard one lowered none of 180 such states. In 139 defects, VASP's r²SCAN levels on the same structures differed by 0.02 eV on average (0.8% of the first layer's HSE06 gap). In 73 cases drawn at random, a wider search from another seed found a passivated form over 0.1 eV lower in r²SCAN for 21, by up to 3.44 eV (74% of its binding energy). In 69 cases, VASP's r²SCAN binding energy on the same structures differed by 0.03 eV on average (0.5%).", "notes": ["Bare: At a level outside the gap of Si₀.₇₅Ge₀.₂₅, one of the two charges would in time give its carrier to those bands. It stays at the defect here, since this thin cell's gap is wider or its own atoms hold it."], "conventions": "Edges, levels and orbitals count from each functional's own valence edge of Si₀.₇₅Ge₀.₂₅, where that layer comes nearest to the bare defect. A built-in field makes that edge vary with depth, which moves any energy that changes the charge. A binding energy is what it takes to remove the passivant, and a reaction energy is negative where passivation gives energy off. A solid element has its r²SCAN structure, a dense k-mesh, and no spin unless it's Cr, Mn, Fe, Co or Ni. An energy at an edge or at mid-gap has the Fermi level there in Si₀.₇₅Ge₀.₂₅, and each defect in its lowest held charge. Atoms keep their numbers in the clean stack, added ones follow those, and z runs across the layers. Each near atom is at its periodic image nearest the defect, so a bond may cross the cell's edge. An IAO charge is an atom's charge in our DFT code's intrinsic atomic orbitals.", "band_edges_eV": {"HSE06": {"Si₀.₇₅Ge₀.₂₅": {"valence": 0.0, "conduction": 0.91}, "amorphous SiO₂": {"valence": -4.39, "conduction": 3.08}}, "HISS": {"Si₀.₇₅Ge₀.₂₅": {"valence": 0.0, "conduction": 1.17}, "amorphous SiO₂": {"valence": -4.91, "conduction": 3.64}}, "TASK": {"Si₀.₇₅Ge₀.₂₅": {"valence": 0.0, "conduction": 0.84}, "amorphous SiO₂": {"valence": -4.13, "conduction": 4.37}}, "r²SCAN": {"Si₀.₇₅Ge₀.₂₅": {"valence": 0.0, "conduction": 0.57}, "amorphous SiO₂": {"valence": -3.77, "conduction": 2.59}}, "G₀W₀ from HSE06, in the bulk crystal, on HSE06's scale, with no like correction to the defect's levels": {"known_error": "G₀W₀'s edges aren't shown to be better than the hybrids'. It has no vertex terms or vibrations, its gap of Si is 1.41 eV, or 26% over the 1.12 measured at room temperature, and a start from r²SCAN made seven crystals' gaps 6 to 15% narrower.", "Si₀.₇₅Ge₀.₂₅": {"valence": -0.55, "conduction": 0.63}}}, "reaction_energy_at_mid-gap_eV": {"exchanging atoms with α-rhombohedral B and Si": {"HSE06": 0.81, "HISS": 0.92, "r²SCAN": 0.79}}, "effect on the gap of Si₀.₇₅Ge₀.₂₅": {"bare, it has a deep level in the gap; with the passivant, it has a deep level in the gap": ["HSE06", "HISS", "TASK", "r²SCAN"]}, "lowest_held_charges_as_the_Fermi_level_rises_through_that_gap": {"bare": {"HSE06": ["0", "−1"], "HISS": ["0", "−1"], "TASK": ["0", "−1"], "r²SCAN": ["0", "−1"]}, "passivated": {"HSE06": ["0", "−1"], "HISS": ["0", "−1"], "TASK": ["0", "−1"], "r²SCAN": ["0", "−1"]}}, "charge_transition_levels_eV": {"bare": {"+1/0": {"HSE06": -0.31, "HISS": -0.24, "TASK": -0.58}, "0/−1": {"HSE06": 0.68, "HISS": 1.0, "TASK": 0.53, "r²SCAN": 0.44}}, "passivated": {"0/−1": {"HSE06": 0.6, "HISS": 0.85, "TASK": 0.45, "r²SCAN": 0.3}}}, "agreement_of_the_functionals": {"all_give_the_reaction_with_the_elements_one_sign": true}, "bare_at_mid-gap_in_HSE06": [{"charge": "0", "net_spin_moment_mu_B": 1, "atoms": [{"atom": "Si7", "bonds_angstrom": {"Si15": 2.346, "Si16": 2.351, "Si8": 2.411}, "bond_angles_degrees": [109.3, 109.7, 110.1], "iao_charge": -0.02, "iao_charge_in_the_clean_stack": 0.1}], "largest_move_of_a_host_atom_angstrom": {"within 5 Å": 0.09, "beyond": 0.06}, "hirshfeld_spins": {"Si7": 0.56}, "hyperfine_couplings_MHz": [{"atom": "Si7", "isotope": "Si-29", "isotropic": -278.1, "principal_values": [-415.8, -210.5, -208.0]}, {"atom": "Si23", "isotope": "Si-29", "isotropic": -43.3, "principal_values": [-47.4, -42.2, -40.4]}, {"atom": "Si24", "isotope": "Si-29", "isotropic": -38.6, "principal_values": [-42.5, -37.6, -35.8]}, {"atom": "Si8", "isotope": "Si-29", "isotropic": -15.1, "principal_values": [-25.7, -10.8, -8.6]}], "localised_orbitals": [{"eV": -0.5, "spin": "up", "filling": 1.0, "share_on_the_near_atoms": 0.47, "largest_shares": {"Si7": 0.24}}, {"eV": 0.91, "spin": "down", "filling": 0.0, "share_on_the_near_atoms": 0.67, "largest_shares": {"Si7": 0.34, "Si8": 0.06}}], "included_correction_for_periodic_images_eV": 0.0}], "passivated_in_HSE06": [{"charge": "0", "net_spin_moment_mu_B": 0, "atoms": [{"atom": "B209", "bonds_angstrom": {"Si15": 2.049, "Si16": 2.059, "Si8": 2.16}, "bond_angles_degrees": [116.8, 117.3, 118.1], "iao_charge": -0.4}], "new_bonds_angstrom": {"Si8–B209": 2.16, "Si15–B209": 2.05, "Si16–B209": 2.06}, "largest_move_of_a_host_atom_angstrom": {"within 5 Å": 0.18, "beyond": 0.23}, "localised_orbitals": [{"eV": 0.72, "spin": "both", "filling": 0.0, "share_on_the_near_atoms": 0.69, "largest_shares": {"B209": 0.35, "Si8": 0.05}}], "included_correction_for_periodic_images_eV": 0.0, "near_atoms_angstrom": {"B209": [0.0, 0.0, 0.0], "Si15": [-1.83, 0.65, 0.64], "Si16": [0.69, -1.81, 0.7], "Si8": [1.47, 1.52, -0.44], "Si23": [-0.68, 2.07, 2.17], "Si24": [2.14, -0.64, 2.16], "O185": [1.71, 2.0, -2.02], "Si14": [0.74, 3.37, 0.85], "O175": [-2.31, -2.25, -1.5], "Si11": [3.41, 0.73, 0.72], "Si32": [0.76, 0.74, 3.49], "Si20": [-3.31, -0.68, 2.0], "Si21": [-0.56, -3.28, 2.13], "O186": [-0.45, -2.18, -3.34], "Si4": [-3.55, 1.82, -0.59], "Si6": [1.85, -3.61, -0.38], "Si128": [-2.05, -2.16, -3.1]}}, {"charge": "−1", "net_spin_moment_mu_B": 1, "atoms": [{"atom": "B209", "bonds_angstrom": {"Si15": 2.031, "Si16": 2.037, "Si8": 2.063}, "bond_angles_degrees": [116.4, 117.5, 117.5], "iao_charge": -0.69}], "new_bonds_angstrom": {"Si8–B209": 2.06, "Si15–B209": 2.03, "Si16–B209": 2.04}, "largest_move_of_a_host_atom_angstrom": {"within 5 Å": 0.25, "beyond": 0.19}, "hirshfeld_spins": {"B209": 0.4, "Si8": 0.09}, "hyperfine_couplings_MHz": [{"atom": "B209", "isotope": "B-11", "isotropic": 49.4, "principal_values": [22.9, 23.0, 102.2]}, {"atom": "Si23", "isotope": "Si-29", "isotropic": -67.3, "principal_values": [-70.4, -67.8, -63.7]}, {"atom": "Si24", "isotope": "Si-29", "isotropic": -64.1, "principal_values": [-66.9, -64.8, -60.5]}, {"atom": "Si8", "isotope": "Si-29", "isotropic": 38.2, "principal_values": [28.6, 41.4, 44.8]}], "localised_orbitals": [{"eV": 0.52, "spin": "up", "filling": 1.0, "share_on_the_near_atoms": 0.73, "largest_shares": {"B209": 0.39}}], "included_correction_for_periodic_images_eV": 0.03}], "charges_tried_and_not_held_with_the_passivant": {"HSE06": {"−2": "an electron lay in the stack's own empty states, wholly or in part"}, "r²SCAN": {"+2": "a hole lay in the stack's own filled states, wholly or in part", "+1": "a hole lay in the stack's own filled states, wholly or in part", "−2": "an electron lay in the stack's own empty states, wholly or in part"}}, "run_times": ["r²SCAN relaxation in our DFT code, 10 runs (207 to 208 atoms): 37 to 139 s each on 16 vCPUs (AMD EPYC).", "search of the defect's forms with the learned potential PET-MAD, 2 runs (207 atoms): 106 to 259 s each on 16 vCPUs (AMD EPYC).", "r²SCAN single point with a search for lower states in our DFT code, 6 runs (207 to 208 atoms): 78 to 236 s each on 16 vCPUs (AMD EPYC).", "r²SCAN rough single points on the proposed forms in our DFT code, 3 runs (207 atoms): 39 to 73 s each on 16 vCPUs (AMD EPYC).", "HSE06 relaxation in our DFT code, 3 runs (207 to 208 atoms): 174 to 420 s each on 16 vCPUs (AMD EPYC).", "HSE06 single point with a search for lower states in our DFT code, 4 runs (207 to 208 atoms): 30 to 52 s each on one H100.", "HSE06 relaxation in our DFT code (207 atoms): 17 s on one H200.", "HSE06 single point with a search for lower states in our DFT code, 3 runs (207 atoms): 27 to 39 s each on one H200.", "HISS single point with a search for lower states in our DFT code, 4 runs (207 to 208 atoms): 49 to 67 s each on one H200.", "TASK single point with a search for lower states in our DFT code, 4 runs (207 to 208 atoms): 84 to 272 s each on 16 vCPUs (AMD EPYC).", "r²SCAN relaxation in our DFT code, 14 runs (207 atoms): 11 to 20 s each on one H100.", "r²SCAN single point with a search for lower states in our DFT code, 4 runs (207 atoms): 13 to 23 s each on one H100.", "HSE06 relaxation in our DFT code, 3 runs (207 atoms): 15 to 21 s each on one H100.", "HISS single point with a search for lower states in our DFT code, 2 runs (207 atoms): 44 s each on one H100.", "TASK single point with a search for lower states in our DFT code, 2 runs (207 atoms): 11 to 13 s each on one H100."]}